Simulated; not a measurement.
{"formula": "Ba7As4O", "space_group": "C2/m", "property": "band gap under pressure", "method": {"name": "r²SCAN+rVV10, from cells of slightly less and more volume with the shape and atoms relaxed, at 0 K", "program": "dft", "known_error": "In our tests of r²SCAN on nine mostly stiff crystals without moments, the gap's dE/d ln V was on average 1.0 eV from the measured one and its dE/dP 7 meV per GPa, though a soft crystal's error per GPa can be many times that."}, "notes": ["The remaining notes are on the crystal's structure and ground state.", "The gap in r²SCAN+rVV10 is typically 20 to 30% too narrow, by our tests."], "structure": {"cell": {"a": 16.966, "b": 5.483, "c": 11.745, "beta": 127.55}, "sites": [["Ba", "2a", 0, 0, 0], ["Ba", "4i", 0.1405, 0, 0.5364], ["Ba", "4i", 0.2915, 0, 0.1394], ["Ba", "4i", 0.4256, 0, 0.7462], ["As", "4i", 0.0813, 0, 0.7848], ["As", "4i", 0.2242, 0, 0.3372], ["O", "2b", 0, 0.5, 0]], "relaxed_in": "r²SCAN+rVV10", "starting_structure": "a calculated one from the Alexandria database"}, "values": {"gap_slope_with_pressure_meV_per_GPa": -46.8, "gap_slope_with_log_volume_eV": 1.35, "least_direct_gap_slope_with_log_volume_eV": 1.49, "hydrostatic_bulk_modulus_GPa": 28.7}, "ground_state": {"method": "r²SCAN+rVV10", "program": "dft", "energy_above_hull_meV_per_atom": 72, "band_gap_eV": 1.3, "magnetic_order": "none"}, "notes_on_the_results": {"notes": ["With 2% less and more volume (steps of 0.02 in ln V), and the shape and atoms relaxed, the pressure changes by +0.60 and −0.55 GPa, which is a bulk modulus of 28.7 GPa. Each 1% of volume changes a by 0.47%, b by 0.17% and c by 0.57%, and the angles too.", "The r²SCAN+rVV10 gap changes by −27 meV when squeezed and by +27 meV when stretched, so dE/d ln V is 1.35 eV and dE/dP is −46.8 meV per GPa.", "The least direct gap changes by −31 meV when squeezed and by +28 meV when stretched, so its dE/d ln V is 1.49 eV and its dE/dP is −51.9 meV per GPa."]}, "run_times": {"this_property": ["r²SCAN+rVV10 relaxation in a fixed cell, 9 runs (12 atoms, 108 k-points): from 9 s (1 step) to 29 s (5 steps) on 16 vCPUs, summing to 3.3 min.", "r²SCAN+rVV10 single point with band energies, 3 runs (12 atoms, 24 k-points, bands at 31 k-points): 9 to 10 s each on 16 vCPUs (AMD EPYC), summing to 29 s.", "Together these used 61 vCPU-minutes."]}}